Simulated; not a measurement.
{"formula": "CaO2", "space_group": "I4/mmm", "property": "electric field gradients and quadrupole couplings", "method": {"name": "r²SCAN", "program": "dft", "known_error": "In our tests on 74 crystals, 83 quadrupole couplings of various elements lay typically 10% from the measured ones, and within 25% four times in five, though small ones can be far off."}, "notes": ["The gradients are for atoms at rest. Vzz is the tensor's principal value of largest size. A coupling is the size of eQVzz/h, for the isotope's tabulated quadrupole moment Q (Stone, IAEA, INDC(NDS)-0833, 2021).", "The remaining notes are on the crystal's structure and ground state.", "A real form can lie above another if it is made at high pressure or temperature. DFT can also misrank two forms, as r²SCAN puts rutile above anatase, and hcp Co above bcc.", "The gap in r²SCAN is typically 20 to 30% too narrow, by our tests."], "values": {"sites": {"Ca": {"Vzz_1e21_V_per_m2": 1.23, "asymmetry": 0.0, "isotope": "43Ca", "quadrupole_coupling_size_MHz": 1.22, "highest_NQR_line_MHz": 0.261}, "O": {"Vzz_1e21_V_per_m2": 30.0, "asymmetry": 0.0, "Vzz_axis": "along c (towards a neighbouring O)", "isotope": "17O", "quadrupole_coupling_size_MHz": 18.6, "highest_NQR_line_MHz": 5.58}}}, "structure": {"cell": {"a": 3.268, "c": 6.734}, "sites": [["Ca", "2a", 0, 0, 0], ["O", "4e", 0, 0, 0.389]], "relaxed_in": "r²SCAN", "starting_structure": "a calculated one from the Materials Project"}, "ground_state": {"method": "r²SCAN", "program": "dft", "energy_above_hull_meV_per_atom": 80, "magnetic_order": "none"}, "notes_on_the_results": {"notes": ["By Löwdin's projections, O's p orbital along the axis of Vzz holds 1.04 electrons, and the two across it 1.82 each on average. These counts move charge from anions to cations, so they compare only between sites with like neighbours, and to about 0.03 electron. They can explain a change of tens of percent in a gradient, but no smaller one.", "The remaining notes are on the crystal's structure and ground state.", "The crystal lies 80 meV per atom above another structure of this formula, one from OQMD in space group C2/c."]}, "run_times": {"this_property": ["r²SCAN single point with electric field gradients (3 atoms, 1,024 k-points): 2 s on 4 vCPUs (Intel Xeon).", "r²SCAN single point (3 atoms, 1,024 k-points): 2 s on 4 vCPUs (Intel Xeon).", "Together these used 16 vCPU-seconds."]}}